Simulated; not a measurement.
{"formula": "Ba3Fe2WO9", "space_group": "P6_3mc", "property": "lattice thermal conductivity", "of": {"temperature_K": 600}, "method": {"name": "the phonons' Boltzmann equation with three-phonon, four-phonon and isotope scattering but none by spins, and wave-like tunnelling between branches, on forces from r²SCAN+U", "program": "The DFT code, phono3py 4.13 and FourPhonon 1.3, with our own scripts for the force constants", "known_error": "In our test of r²SCAN near 300 K on 7 crystals with such strongly damped phonons, it was typically a factor of 1.4 from the measured value, and mostly too low. None of those was a metal or a magnet, or held hydrogen."}, "notes": ["The crystal is taken as perfectly ordered, and any mixing of its elements on one kind of site, as in a solid solution, would usually lower the conductivity, and greatly if their masses differ widely.", "The conductivity is a mean over directions, for the perfect lattice as it is at 0 K, whether or not that survives to this temperature.", "The force constants were fitted to the forces in 48 randomly displaced supercells, with Born charges found by perturbation theory with PBEsol+U, on the crystal as relaxed in that, with a U of 3.5 eV on Fe and 6.2 eV on W.", "The forces are those of the antiferromagnetic state that was calculated, at 0 K. Heat that the spins carry is left out, and so is their scattering of phonons. That scattering would lower the lattice's part, above all where the spins are disordered. In our test at 300 K, MnF₂, MnO and MnTe, and NiO and Fe₂O₃ with a U, came out at 0.7 to 1.4 times their measured conductivities, but Cr₂O₃ at 3.4 times.", "The strongest bonds set the cubic forces' share, which says little of a loosely held atom.", "The carriers' medians are weighted by the heat that each mode carries, and that of the free path needn't be the product of the other two. These medians follow whichever modes still carry the heat, so more scattering can raise them.", "Branches are counted from the lowest at each wavevector.", "The phonons' mesh has 147 wavevectors, and a listed mode's share of the heat is that of all its equivalent wavevectors together. The modes nearest Γ also stand for the longer waves that the mesh misses, so their shares, and those of the lowest frequencies, depend on the mesh.", "Tunnelling between branches is in the conductivity, and is left out of the shares of the heat and of the medians.", "An element's sites are numbered in the order in which the structure lists them.", "The heat capacity and the diffusivity too are the vibrations' alone.", "Wavevectors q are in the reciprocal axes of the conventional cell.", "The values leave out spin–orbit coupling.", "The remaining notes are on the crystal's structure and ground state.", "In our tests on oxides, the gap in r²SCAN with a U missed measured ones by 0.5 eV on average, and was about as often too wide as too narrow.", "r²SCAN+U can choose the wrong magnetic order, or give one to a crystal that really has none."], "caution": "Some of these results are doubtful; see the notes after them.", "structure": {"cell": {"a": 5.778, "c": 14.167}, "sites": [["Ba", "2a", 0, 0, 0], ["Ba", "2b", "1/3", "2/3", 0.147], ["Ba", "2b", "1/3", "2/3", 0.8361], ["Fe", "2a", 0, 0, 0.2389], ["Fe", "2b", "1/3", "2/3", 0.6036], ["W", "2b", "1/3", "2/3", 0.4048], ["O", "6c", 0.1652, 0.8348, 0.6677], ["O", "6c", 0.1724, 0.8276, 0.3333], ["O", "6c", 0.484, 0.516, 0.4922]], "relaxed_in": "r²SCAN+U (U = 2.5 eV on Fe and 3 eV on W)", "starting_structure": "a calculated one from the Materials Project"}, "values": {"conductivity_W_per_m_K": 1.7, "conductivity_by_axis_W_per_m_K": {"a": 1.7, "b": 1.7, "c": 1.7}, "isotopically_pure_conductivity_W_per_m_K": 1.7, "conductivity_in_100_nm_grains_W_per_m_K": 1.6, "frequency_below_which_heat_is_carried_in_100_nm_grains_cm-1": {"50%": 55, "90%": 199}, "percent_of_heat_by_the_lowest_three_branches_in_100_nm_grains": 52, "lattice_thermal_diffusivity_mm2_per_s": 0.6, "isochoric_heat_capacity_MJ_per_m3_K": 2.86, "heat_carriers": {"median_free_path_nm": 10, "median_speed_km_per_s": 2.5, "median_lifetime_ps": 3.4, "percent_of_heat_capacity_that_carries_half_the_heat": 0.48}, "frequency_below_which_heat_is_carried_cm-1": {"50%": 52, "90%": 183}, "percent_of_heat_by_frequency_cm-1": {"0 to 50": 38, "50 to 100": 42, "100 to 150": 6, "150 to 200": 6, "200 to 250": 3, "250 to 300": 2, "over 300": 4}, "percent_of_heat_by_branch": {"1": 18, "2": 23, "3": 13, "4": 4, "5": 15, "6": 1, "7 to 90": 25}, "modes_that_carry_the_most_heat": [{"branch": 2, "at": "q = (1/7, 0, 1/3)", "equivalent_wavevectors": 12, "frequency_cm-1": 40, "speed_km_per_s": 3.0, "lifetime_ps": 7.8, "percent_of_heat": 9.0}, {"branch": 3, "at": "q = (1/7, 0, 0)", "equivalent_wavevectors": 6, "frequency_cm-1": 51, "speed_km_per_s": 4.9, "lifetime_ps": 4.8, "percent_of_heat": 9.0}, {"branch": 5, "at": "q = (1/7, 0, 1/3)", "equivalent_wavevectors": 12, "frequency_cm-1": 63, "speed_km_per_s": 4.3, "lifetime_ps": 3.4, "percent_of_heat": 8.2}, {"branch": 5, "at": "q = (0, 0, 1/3)", "equivalent_wavevectors": 2, "frequency_cm-1": 47, "speed_km_per_s": 5.7, "lifetime_ps": 7.4, "percent_of_heat": 5.8}, {"branch": 1, "at": "q = (1/7, 0, 1/3)", "equivalent_wavevectors": 12, "frequency_cm-1": 35, "speed_km_per_s": 2.6, "lifetime_ps": 5.9, "percent_of_heat": 5.3}, {"branch": 2, "at": "q = (1/7, 0, 0)", "equivalent_wavevectors": 6, "frequency_cm-1": 28, "speed_km_per_s": 2.8, "lifetime_ps": 8.4, "percent_of_heat": 5.2}, {"branch": 1, "at": "q = (1/7, 0, 0)", "equivalent_wavevectors": 6, "frequency_cm-1": 25, "speed_km_per_s": 2.5, "lifetime_ps": 8.7, "percent_of_heat": 4.3}, {"branch": 4, "at": "q = (1/7, 0, 1/3)", "equivalent_wavevectors": 12, "frequency_cm-1": 55, "speed_km_per_s": 2.5, "lifetime_ps": 3.8, "percent_of_heat": 2.2}], "heat_capacity_weighted_anharmonic_linewidth_percent_of_frequency": 6.3, "cubic_forces_at_classical_thermal_displacements_percent_of_harmonic": 23, "four_phonon_percent_of_heat_carrying_phonons_scattering": 14, "tunnelling_percent_of_conductivity": 41}, "ground_state": {"method": "r²SCAN+U", "program": "dft", "energy_above_hull_meV_per_atom": 0, "magnetic_order": "antiferromagnetic"}, "notes_on_the_results": {"notes": ["The conductivity would be 10% higher without four-phonon scattering, and unchanged in the relaxation-time approximation.", "Our own correction for the longest sound waves, which phono3py's mesh samples poorly, gives 12% of the conductivity.", "The grains' walls are taken to scatter every phonon. The conductivity in grains includes 0.70 W/(m K) of tunnelling, which was calculated again with the walls' scattering added to the modes' widths.", "Tunnelling isn't calculated again for the mean values without four-phonon scattering and with one isotope of each element, but is held at 0.70 W/(m K).", "By the fitted force constants, the lowest optical mode at Γ is 52 cm⁻¹, moving the atoms mostly perpendicular to c, with 47% of its kinetic energy on Ba (28% on Ba3 and 19% on Ba1), 37% on W and 15% on O; and the lowest mode of the waves that double the cell, at A, is 30 cm⁻¹, moving the atoms mostly perpendicular to c, with 50% of its kinetic energy on Ba (17% on Ba3 and 17% on Ba2), 22% on W, 15% on O and 13% on Fe. Under 40 cm⁻¹ the fit can be off by tens of cm⁻¹, and can hide a weak instability. A mode can be low because its atoms are heavy, so these shares needn't show which atom is held most loosely.", "At 600 K its phonons are strongly damped. Heat then also shifts their frequencies, which is left out, and can change the value by a third or more.", "A separate calculation of its harmonic spectrum, by frozen waves, found no imaginary mode at its own wavevectors."]}, "run_times": {"this_property": ["Drawing of randomly displaced supercells: 3 s on 4 vCPUs (AMD EPYC).", "r²SCAN+U single point, 52 runs (spin-polarised): from 19 s (90 atoms, 3 k-points) to 94 s (150 atoms, 6 k-points) on 16 vCPUs (AMD EPYC), summing to 38 min.", "PBEsol+U single point, 2 runs (30 atoms, spin-polarised): 27 s (32 k-points) and 50 s (147 k-points) on 4 vCPUs.", "PBEsol+U relaxation (30 atoms, 32 k-points, spin-polarised, 8 steps): 68 s on 4 vCPUs (Intel Xeon 6975P-C).", "PBEsol+U single point with band energies (30 atoms, 147 k-points, bands at 51 k-points, spin-polarised): 5 s on one H100 GPU.", "PBEsol+U single point with band energies (30 atoms, 147 k-points, bands at 4 k-points, spin-polarised): 1.9 min on 4 vCPUs (Intel Xeon Platinum 8375C).", "PBEsol+U DFPT permittivity and Born charges with their ground state (30 atoms, 50 k-points, further k-points of its own for the field's response, spin-polarised): 1.9 min on 16 vCPUs (AMD EPYC).", "phono3py and FourPhonon, phonon Boltzmann transport with three-phonon scattering and randomly sampled four-phonon processes, after a fit of force constants to given forces (30 atoms, 147 three-phonon q-points): 3.0 min on 16 vCPUs (AMD EPYC).", "Together these used 12 vCPU-hours and 5 s of an H100."]}}